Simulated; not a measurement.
{"formula": "KAg2CuSe2", "space_group": "C2/m", "property": "orbital make-up of the electronic states", "method": {"name": "r²SCAN, with Löwdin's projections of the states", "program": "our DFT code", "known_error": "In our tests on 61 crystals, our DFT code and VASP agreed within 0.05 eV on a centre and 1 point on a share nine times in ten, but another choice of orbitals often changes a share by 10 to 60% of itself, and typically moves a centre by 0.1 eV, or by 0.3 for an early metal's d and 0.7 for a metal's p."}, "notes": ["Our DFT code projects the states on free atoms' orbitals, made orthogonal by Löwdin's method, and our own script averages over energy, so counts and shares are approximate.", "A shell's centre is the mean energy of the middle 80% of its filled states, over all its element's atoms, and its marks are the means around their 10% and 90% points. Its count includes its share of the bonds, so a formally empty shell has one too.", "Energies are from the valence-band top, and states are counted down to −12 eV, or −17 for K 3p and Se 4p. A shell may have gaps between its marks, so its centre is a mean and needn't be a level. Weight in a distant band can pull a mark far out, and the centre too.", "The shares of the highest filled and the lowest empty state are means over any states that are degenerate with them. Those within 0.3 eV can differ, since a flatter band nearby can outweigh that state.", "These states are calculated without spin–orbit coupling, which would split Se 4p.", "The remaining notes are on the crystal's structure and ground state.", "r²SCAN puts Cu's and Ag's filled d levels too high, so such a compound's gap is typically 0.6 to 1.1 eV too narrow, and can close."], "caution": "Some of these results are doubtful; see the notes after them.", "values": {"filled_shells": {"K 3p": {"electrons_per_atom": 6.0, "centre_eV": -14.7, "lower_mark_eV": -14.8, "upper_mark_eV": -14.5}, "Ag 4d": {"electrons_per_atom": 9.8, "centre_eV": -4.66, "lower_mark_eV": -5.8, "upper_mark_eV": -3.0}, "Cu 3d": {"electrons_per_atom": 9.8, "centre_eV": -2.19, "lower_mark_eV": -3.5, "upper_mark_eV": -1.1}, "Se 4p": {"electrons_per_atom": 5.0, "centre_eV": -3.28, "lower_mark_eV": -5.7, "upper_mark_eV": -1.0}}, "shares_within_0.3_eV_of_the_valence_band_top_percent": {"Se 4p": 58, "Cu 3d": 30, "Ag 4d": 9, "the rest": 3}, "shares_within_0.3_eV_of_the_conduction_band_bottom_percent": {"Se 4p": 29, "Cu 3d": 9, "Ag 4d": 5, "the rest": 57}, "shares_of_the_highest_filled_state_percent": {"Se 4p": 63, "Cu 3d": 26, "Ag 4d": 10, "the rest": 1}, "shares_of_the_lowest_empty_state_percent": {"Se 4p": 19, "Cu 3d": 8, "Ag 4d": 5, "the rest": 69}}, "structure": {"cell": {"a": 16.014, "b": 4.215, "c": 8.691, "beta": 111.72}, "sites": [["K", "4i", 0.1287, 0, 0.05], ["Ag", "4i", 0.0648, 0, 0.4255], ["Ag", "4i", 0.3136, 0, 0.571], ["Cu", "4i", 0.3856, 0, 0.3285], ["Se", "4i", 0.2011, 0, 0.7236], ["Se", "4i", 0.4924, 0, 0.7711]], "relaxed_in": "r²SCAN", "starting_structure": "a calculated one, made by putting other elements into a structure from the Materials Project or the Crystallography Open Database and relaxing it with the learned potential PET-OMat"}, "ground_state": {"method": "r²SCAN", "program": "our DFT code", "energy_above_hull_meV_per_atom": 27, "magnetic_order": "none"}, "notes_on_the_results": {"notes": ["The highest energy at which K 3p holds most of the states is −14.57 eV, and the next band begins 0.50 eV above that.", "The rest of the states lies in shells that aren't named, such as most elements' outer s, or in no orbital, as between the atoms. At the conduction-band bottom it is so large that the named shells are a poor description. Most metals' empty p shells aren't projected on, so their neighbours' counts and shares take in part of that weight."]}, "run_times": {"this_property": ["Our DFT code, r²SCAN single point with density of states (12 atoms, 405 k-points, 1,372-point k-mesh for the density of states): 2.2 min on 16 vCPUs (Intel Xeon)."]}}